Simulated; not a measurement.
{"step": "Al(Me-amd)I* → AlI* + Me-amd*", "abbreviations": {"Me-amd": "N,N'-dimethylacetamidinate, C4H9N2"}, "face": "θ-CuAl₂(001)", "about": "Part of a network of reactions for the thermal atomic layer deposition of CuAl2 on itself. The slab was cut from the crystal at rev-vdW-DF2's lattice (a = 6.044, c = 4.870 Å), and is 7.1 Å thick, with its lowest 55% of atoms held and Al outermost. In rev-vdW-DF2 it had the lowest surface energy of 29 endings of 9 low-index faces that aren't polar, each in its smallest cell, at chemical potentials midway between those of the film's equilibria with its two neighbouring solids. In rev-vdW-DF2's tests of this slab with Cl, CO and an adatom, a finer k-mesh than the energies' moved an energy of adsorption by up to 0.07 eV (5.8%), a wider cell (where the site was the same) by 0.02 eV (1.8%), and more held layers by 0.10 eV (8.0%), where the percentages are of those energies' mean size. The film is taken to be this form of the crystal, though it may grow in another, or be amorphous.", "method": "Plane-wave PAW DFT in our DFT code. rev-vdW-DF2 made the structures and vibrations, from starts that learned potentials proposed, and r²SCAN+rVV10, optB88-vdW and RPBE are single points on those structures. optB88-vdW is close kin to rev-vdW-DF2, so their agreement shows little, and RPBE has no dispersion, so it binds large fragments too weakly. A star marks what is adsorbed. Each fragment is alone in its cell on a clean face, where a film that grows is crowded and rough. Energies are electronic, with no zero-point energy unless they say so. The slab is Al64Cu24, with its lowest 48 atoms held, in a cell of 1.46 nm² by 25 Å, with a dipole correction. Its k-mesh is 3×3 for structures and 3×3 for energies, which are extrapolated from a Gaussian smearing of 0.2 eV. Each energy had a search for lower electronic states. rev-vdW-DF2's also tested for a magnet, and the other methods have spin only where it found one. Wavenumbers are with the slab held still, so by the reduced mass the stretch of a bond to one of its atoms is too low, by up to about half where that atom is much the lighter. Reactants and products are each at their lowest found, and apart, from runs that aren't among those timed here. Atoms count as bonded within 1.22 times the sum of their covalent radii plus 0.1 Å, and hollows of different stacking aren't told apart.", "search": "The learned potential PET-MAD began 32 scans, and refined the lowest, which it also tried at 24 other places. Another learned potential climbed from 32 copies of the lowest tops. DFT tried 4 of the lowest paths, and a lower one may exist. Moves between sites and conformers are taken to be faster than the step. One calculator jumped between all these structures, which is the likely cause of any warning on its trajectory's energy.", "known_errors": ["Against 15 barriers of small molecules on Ru, Rh, Ir and NiAl, derived from measurements (three are those of functionals that match molecular beams, one of them RPBE), the mean absolute error was 0.41 eV (46% of the mean size) in rev-vdW-DF2, 0.50 (55%) in r²SCAN+rVV10, 0.35 (39%) in optB88-vdW and 0.16 (18%) in RPBE. On average rev-vdW-DF2 put the 7 from the gas 0.56 eV (77%) too low, the 5 splittings on the surface 0.29 eV (31%) too low and the 3 recombinations 0.28 eV (22%) too high. In rev-vdW-DF2, 29 differences between them of over 0.2 eV (0.87 on average) were 58% off, and 86% had the right sign. So rev-vdW-DF2 missed our pass mark (0.2 eV and 25%, with differences under 50% off and 85% right in sign). RPBE met it. Trends between faces are barely tested. No measured case had a halogen, a precursor or a large ligand, or was on Mo or a silicide.", "In all 26 whole reactions that were checked against tabulated enthalpies (of metal halides, carbonyls and RuO₄), all four methods put the way from the gaseous precursor to the film too far uphill, by a mean 1.6 to 1.9 eV a molecule (47% to 57% of the mean size). Their spread doesn't show this error, and how it's shared among the steps is unknown.", "A random 162 steps were searched again on PET-MAD alone, about three times as hard and from another seed. In rev-vdW-DF2 its top was over 0.1 eV lower (about 14% of a typical barrier) in 24, and that much higher in 11. Only 10 of the lower ones were converged saddles that lead to the products, and those were at most 0.5 eV lower.", "As a test of the program alone, VASP made r²SCAN+rVV10 single points on the same structures for 1099 steps of smaller fragments without spin. Its barriers differed from our DFT code's by a mean 0.004 eV (0.6% of their mean size), and by at most 0.03."], "outcome": "The top is a saddle that was converged on DFT's forces, with a negative curvature along its mode. DFT relaxations from its two sides gave the structures before and after it. Those could stop at 0.05 eV/Å, so either may be a shelf and no true minimum.", "top_above_the_reactants_eV": {"rev-vdW-DF2": 0.47, "r²SCAN+rVV10": 0.51, "optB88-vdW": 0.51, "RPBE": 0.24, "range": "0.27 eV, 62% of their mean size (0.04 eV without RPBE)"}, "reaction_energy_eV": {"rev-vdW-DF2": 0.25, "r²SCAN+rVV10": 0.34, "optB88-vdW": 0.35, "RPBE": -0.12, "range": "0.47 eV, 177% of their mean size (0.10 eV without RPBE)", "signs": "differ, but only by RPBE's"}, "rates": {"about": "By transition-state theory, at kT/h over the highest in free energy of the top and the two sides, with no tunnelling, diffusion or count of equivalent paths. Where two fragments meet, a constant is per site, and is to be multiplied by both coverages. The adsorbate's atoms vibrate harmonically on a rigid slab, with imaginary modes and those under 50 cm⁻¹ raised to that, which understates the entropy of what is loosely bound.", "°C": [200, 300, 400], "forward": {"rev-vdW-DF2_zero_point_change_to_the_top_eV": 0.0, "rev-vdW-DF2_prefactor_over_the_top_at_300_°C_per_s": "7.0e+13", "log10_rate_constant_per_s": {"rev-vdW-DF2": [8.8, 9.7, 10.4], "r²SCAN+rVV10": [8.3, 9.3, 10.0], "optB88-vdW": [8.3, 9.3, 10.0], "RPBE": [11.2, 11.7, 12.1], "range": [2.9, 2.4, 2.1], "range_without_RPBE": [0.5, 0.4, 0.4]}}, "backward": {"rev-vdW-DF2_zero_point_change_to_the_top_eV": 0.0, "rev-vdW-DF2_prefactor_over_the_top_at_300_°C_per_s": "8.5e+11", "log10_rate_constant_per_s": {"rev-vdW-DF2": [9.6, 10.0, 10.3], "r²SCAN+rVV10": [10.1, 10.4, 10.6], "optB88-vdW": [10.1, 10.4, 10.7], "RPBE": [8.1, 8.8, 9.3], "range": [2.0, 1.6, 1.4], "range_without_RPBE": [0.5, 0.4, 0.4]}}}, "in_rev-vdW-DF2": {"apart": {"Al(Me-amd)I*": "Al to 3 Al; N to 1 Al (×2); C to 1 Al", "AlI*": "Al to 4 Al and 1 Cu; I to 1 Al", "Me-amd*": "N to 1 Al (×2)"}, "along_the_path": {"before": {"eV_against_the_top_on_the_structures_mesh": -0.06, "parting_Al1–N12_Å": 2.14, "bonded": "Al to 3 Al; N to 1 Al (×2)"}, "top": {"eV_against_the_top_on_the_structures_mesh": 0.0, "parting_Al1–N12_Å": 2.68, "bonded": "Al to 3 Al; N to 1 Al (×2)"}, "after": {"eV_against_the_top_on_the_structures_mesh": -0.32, "parting_Al1–N12_Å": 4.49, "bonded": "Al to 4 Al and 1 Cu; N to 1 Al (×2)"}}, "at_the_top": {"bonds_to_the_slab_Å": {"Al1–Al(s)": [2.54, 2.56, 3.0], "N6–Al(s)": [1.96], "N12–Al(s)": [1.98]}, "own_bonds_Å": {"C2–N6": 1.47, "N6–C7": 1.34, "C7–C8": 1.5, "C7–N12": 1.36, "N12–C13": 1.47, "Al1–I17": 2.57}, "bader_charge_e": "not given, as its basins were doubtful", "work_function_eV": {"clean": 4.06, "with_it": 3.77}, "largest_move_of_a_slab_atom_Å": 0.48, "wavenumbers_cm-1": "43i 18 28 71 75 96 108 130 147 202 214 226 233 245 264 310 353 360 425 515 559 621 820 954 1002 1020 1079 1086 1107 1123 1143 1336 1358 1372 1404 1414 1430 1437 1437 1448 1460 1492 2911 2912 2947 2974 2978 2995 3001 3015 3073", "structure_Å": "Al1 0.00 0.00 1.89; C2 -3.06 -3.18 3.07; H3 -3.01 -2.48 3.92; H4 -3.24 -4.20 3.44; H5 -3.93 -2.89 2.46; N6 -1.86 -3.09 2.23; C7 -0.67 -3.04 2.84; C8 -0.55 -3.42 4.29; H9 -0.44 -2.52 4.92; H10 -1.42 -3.98 4.64; H11 0.34 -4.04 4.45; N12 0.44 -2.63 2.18; C13 1.71 -2.62 2.92; H14 2.10 -3.63 3.10; H15 2.46 -2.08 2.32; H16 1.62 -2.09 3.88; I17 -0.96 0.52 4.22; Al(s) 0.53 -2.43 0.21; Al(s) 1.76 0.68 0.19; Al(s) -1.55 -0.48 -0.09; Al(s) -2.28 -3.32 0.33"}}, "run_times": ["a search for a fragment's poses with the learned potential PET-MAD (105 atoms): 720 s on 16 vCPUs (AMD EPYC).", "a search for a step's saddles with the learned potential PET-MAD (105 atoms): 1,245 s on 16 vCPUs (AMD EPYC).", "rev-vdW-DF2 search for a saddle and its ends in our DFT code, with the learned potential PET-MAD choosing the steps, 2 runs (105 atoms): 952 to 1,756 s each on 16 vCPUs (AMD EPYC).", "rev-vdW-DF2 relaxation of a slab in our DFT code (88 atoms): 45 s on 16 vCPUs (AMD EPYC).", "rev-vdW-DF2 single point on a slab in our DFT code, with a search for lower electronic states, 3 runs (88 to 105 atoms): 29 to 387 s each on 16 vCPUs (AMD EPYC).", "r²SCAN+rVV10 single point on a slab in our DFT code, with a search for lower electronic states, 2 runs (88 to 105 atoms): 112 to 224 s each on 16 vCPUs (AMD EPYC).", "optB88-vdW single point on a slab in our DFT code, with a search for lower electronic states, 2 runs (88 to 105 atoms): 32 to 65 s each on 16 vCPUs (AMD EPYC).", "RPBE single point on a slab in our DFT code, with a search for lower electronic states, 2 runs (88 to 105 atoms): 34 to 62 s each on 16 vCPUs (AMD EPYC).", "searches for saddles and their ends with a learned potential, and not DFT (105 atoms): 23 s on one shared H100.", "rev-vdW-DF2 force constants of an adsorbate by finite differences in our DFT code, 3 runs (105 atoms): 964 to 1,632 s each on 16 vCPUs (AMD EPYC)."]}